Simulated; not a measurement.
{"formula": "ScInS2", "space_group": "R3m", "property": "large polarons", "method": {"name": "r²SCAN, by Fröhlich's model and Feynman's solution of it, from the band masses, the Born charges and the vibrations at Γ", "program": "dft", "known_error": "In our tests on six simple semiconductors and halides, the electrons' coupling lay within 20% of the value that follows from measurements in five (listed by Devreese, arXiv:cond-mat/0004497) and was half of it in CuCl (whose measured phonon we took from memory), and holes, edges of d or f bands and compounds of Pb, Bi or Po weren't tested."}, "notes": ["Spin–orbit coupling is left out. Where an edge is made of the levels of In, other than s levels, it can change that carrier's mass severalfold, and the other values change with the mass.", "Masses are in electron masses, at the polar phonons' energy from each band edge, and α is the Fröhlich coupling. The model leaves out short-range forces, which can trap a carrier whatever its α.", "Here k is in the reciprocal vectors of the cell that is given."], "caution": "Some of these results are doubtful; see the notes after them.", "structure": {"cell": {"a": 3.733, "c": 22.582}, "sites": [["Sc", "3a", 0, 0, 0], ["In", "3a", 0, 0, 0.1703], ["S", "3a", 0, 0, 0.396], ["S", "3a", 0, 0, 0.6016]], "relaxed_in": "r²SCAN", "starting_structure": "a calculated one from the Alexandria database"}, "values": {"electron_frohlich_coupling": 1.48, "electron_polaron_binding_meV": 37, "electron_polaron_mass_m_e": 0.55, "hole_frohlich_coupling": 1.31, "hole_polaron_binding_meV": 33, "hole_polaron_mass_m_e": 0.44, "mean_longitudinal_polar_phonon_meV": 25}, "ground_state": {"method": "r²SCAN", "program": "dft", "energy_above_hull_meV_per_atom": 57, "magnetic_order": "none"}, "notes_on_the_results": {"notes": ["ε∞ is 10.03 and ε₀ is 74.5, and 1/ε∞ − 1/ε₀, as a mean over directions, is 0.0845. The longitudinal polar modes that screen most lie between 9 and 44 meV. One mean stands for them only roughly.", "Electrons, at the zone-boundary point k = (0, 0.5, 1): the conductivity mass is 0.37, and α uses ⟨√m⟩² = 0.50. Summed over the polar modes, α is 1.48, and with a mean phonon of 25 meV the length √(ħ/2mω) is 17.5 Å. The polaron is bound by 37.3 meV, and its mass is 0.55. With the band's anisotropy, the coupling is taken to add to the polaron's mass as α = 2.01 would in a round band. By direction and band, the masses run from about 0.16 to 1.6 or more, so one mass stands for them only roughly.", "Holes, at the zone-boundary point k = (0, 0, 1.5): the conductivity mass is 0.32, and α uses ⟨√m⟩² = 0.40. Summed over the polar modes, α is 1.31, and with a mean phonon of 25 meV the length √(ħ/2mω) is 19.8 Å. The polaron is bound by 32.8 meV, and its mass is 0.44. With the band's anisotropy, the coupling is taken to add to the polaron's mass as α = 1.68 would in a round band. By direction and band, the masses run from about 0.15 to 0.78 or more, so one mass stands for them only roughly.", "With so narrow a calculated gap, ε∞ and a light band's mass can be far off, and the polarons' values with them.", "The remaining notes are on the crystal's structure and ground state.", "Another structure of this formula, one built by analogy with a form of TlScS₂, in space group P6_3/mmc, lies 15 meV per atom below the crystal.", "At its size, the gap in r²SCAN is typically 20 to 40% too narrow, by our tests, and can be under half the real one."]}, "run_times": {"this_property": ["r²SCAN DFPT Γ-point phonons, permittivity and Born charges with their ground state (4 atoms, 196 k-points, 784-point k-mesh for the density and further k-points of its own for the field's response): 76 s on 4 vCPUs (AMD EPYC).", "r²SCAN DFPT Γ-point phonons with their ground state (4 atoms, 722 k-points): 14 s on 16 vCPUs (AMD EPYC).", "r²SCAN single point with band energies, 2 runs (4 atoms, 338 k-points): 10 s (bands at 98 k-points) and 15 s (bands at 56 k-points) on 4 vCPUs (AMD EPYC).", "Together these used 10 vCPU-minutes."]}}